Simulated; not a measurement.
{"material": "amorphous SiO₂/largely crystalline HfO₂ with an oxide layer of 75% Tm and 25% C", "family": "dipole layers between amorphous silica and largely crystalline hafnia", "design": {"dopant": "Tm", "codopant": "C", "share": 25}, "added_cations_1e14_per_cm2": {"C": 1.81, "Tm": 5.44}, "method": "Learned potentials made this structure. NEP89 quenched the two films, and PET-MAD relaxed them, and then, with every mass set to 25 u, melted the middle of the stack at 5000 K, held it at 3200 K for 4.5 ps, cooled it to 1400 K in 9 ps and then to 100 K, and relaxed it. r²SCAN in our DFT code at 500 eV (PAW, Γ point, dipole correction) then relaxed it for up to 12 steps, towards 0.12 eV/Å. Atoms tagged 0 stayed where the potentials put them, and those tagged 2 moved as one body. The undoped stacks' and crystalline oxides' values were calculated beforehand in our DFT code, with the same PAW files. A threshold shift is the vacuum step of a blank, which is the same stack with a layer of HfO₂, less this stack's. The learned potential is poor for open 4f shells, so it melted Lu in place of Tm, and only the DFT relaxation tells the two apart. There Tm is trivalent, with its 4f electrons held in the core, so their levels are left out of the gap. In trials with C alone, no chain of bonds joined the silica to the hafnia in 12 of 16 cells. The shift of such a cell is that of two separate faces with the oxide between them, and not of a bonded gate stack. About half of the carbon was free CO₂.", "check_against_measurements": "This method missed its check: for six elements, differences between mean shifts were 0.32 V off, where 0.25 was allowed and predicting no change gives 0.44. That supports a large change's direction, and not its size. The other quantities are unchecked. No measured shift was compared for C. No measured shift was compared for Tm.", "limits": "There is no silicon channel, gate metal or fixed charge, and the layer was put at the interface by hand. The potentials have no explicit long-range electrostatics. PET-MAD's energies favour large dipoles more than r²SCAN's do, so it probably exaggerates differences between layers. The slab's free faces can set its gap. The melt's height is fixed by an assumed volume for each oxide, which the added thickness mostly repeats.", "note": "This is one small glass. Its step scatters from glass to glass by 0.6 to 1.2 V, depending on the layer, so only the mean of many is a prediction. A state's shares are as our DFT code divides it among the atoms, and another division would give other shares.", "caution": "Some of these results are doubtful; see the notes after them.", "zero_of_the_shifts": "The blank only adds HfO₂ to HfO₂, which should shift nothing, yet its vacuum step lies 0.26 ± 0.05 V from that of the stack with no layer, for an unknown cause. So the zero of these shifts is unsure by about that much, and those from the blank were mostly more negative than the measured ones.", "threshold_shift_of_all_cells_V": {"mean": -0.318, "standard_error": 0.092, "cells": 124, "mean_from_the_stack_with_no_layer": -0.047}, "r2SCAN": {"vacuum_step_hafnia_less_silica_eV": -1.166, "slab_gap_eV": 4.136, "highest_filled_state_shares": {"Si": 0.0, "O": 0.96, "Hf": 0.04, "C": 0.0, "Tm": 0.0}, "lowest_empty_state_shares": {"Si": 0.01, "O": 0.43, "Hf": 0.52, "C": 0.01, "Tm": 0.03}, "threshold_shift_V": -0.374, "largest_force_left_eV_per_angstrom": 0.079, "dopants": {"C": {"effective_coordination_number": 2.47, "oxygen_bond_angstrom": 1.22, "share_of_its_oxygens_on_Si": 0.0, "share_of_its_oxygens_on_Hf": 0.0}, "Tm": {"effective_coordination_number": 5.46, "oxygen_bond_angstrom": 2.199, "share_of_its_oxygens_on_Si": 0.58, "share_of_its_oxygens_on_Hf": 0.46}}, "Si_O_Si_bridges": 40, "oxygens_on_one_Si": 16, "O_O_bonds": 0}, "structure_from_the_learned_potentials": {"cell_angstrom": [10.5, 10.5, 30.0], "elements": "Si O Si O O O O Si Si Si O Si Si O O O O O Si O O O Si Si O O Si O O Si Si O Si O O O O O Si O O Si O O O O O Si Si O O O O Si Si O O O O O O Si Si O O O O Si O Si O O O Hf Hf O Hf Hf O Hf Hf O O O O O O O O O Hf Hf Hf O O O O O O O Hf Hf Hf Hf O O O O Hf O O O Hf O O Hf O O O O O Hf O O O O O Hf O O O O Hf O Hf Hf Hf Hf O O O O O Hf O C O O C O O O O O Tm Tm O O Tm Tm Tm Tm O O O", "tags": "111110010000110110011101010101100001001110000101001011000001110010111011222111211211211111222111121211121212111112122212112122121112111112111221111111111111111111111", "positions_angstrom": [[7.801, 6.77, 10.031], [8.154, 8.539, 13.652], [1.751, 4.216, 10.778], [6.191, 10.146, 11.843], [7.014, 0.647, 9.495], [4.228, 0.771, 6.193], [3.615, 0.023, 8.548], [0.277, 6.611, 10.283], [8.544, 1.323, 6.309], [1.654, 8.799, 6.813], [7.317, 7.693, 6.29], [6.32, 3.353, 6.345], [5.866, 5.068, 14.077], [7.183, 3.12, 10.359], [10.498, 6.438, 8.734], [6.142, 4.451, 12.59], [7.879, 5.442, 10.934], [3.289, 8.769, 6.644], [4.272, 9.977, 7.162], [6.904, 7.904, 10.722], [6.616, 10.283, 17.842], [6.35, 6.66, 14.174], [1.027, 1.058, 6.024], [6.328, 2.112, 9.396], [3.034, 5.487, 8.21], [3.764, 10.24, 11.512], [7.544, 6.204, 6.933], [9.341, 7.388, 10.596], [8.376, 9.32, 8.173], [1.335, 1.487, 11.618], [7.391, 4.097, 11.62], [3.107, 3.1, 7.319], [0.102, 6.146, 7.154], [7.594, 2.522, 5.76], [7.888, 10.376, 5.893], [8.502, 3.518, 12.725], [9.104, 5.886, 6.626], [1.35, 9.315, 8.355], [9.297, 2.044, 12.883], [9.414, 10.338, 10.324], [0.454, 5.201, 11.099], [2.081, 4.222, 7.854], [1.308, 1.248, 7.63], [0.946, 4.78, 6.847], [2.177, 1.953, 5.246], [2.058, 2.953, 11.718], [8.712, 1.345, 7.953], [5.01, 0.78, 11.634], [7.343, 9.203, 6.893], [6.665, 4.953, 6.352], [5.035, 1.837, 10.392], [1.139, 9.95, 5.766], [4.807, 1.292, 13.18], [3.096, 6.33, 9.65], [8.544, 0.18, 9.077], [5.803, 9.532, 7.285], [6.145, 2.661, 7.823], [0.892, 7.412, 6.505], [7.179, 6.339, 8.512], [6.849, 4.304, 15.144], [1.443, 3.702, 9.256], [6.876, 3.268, 16.507], [2.012, 0.276, 8.741], [4.918, 3.121, 5.508], [3.099, 5.128, 10.78], [10.025, 1.533, 5.664], [1.67, 0.806, 10.198], [7.663, 7.512, 14.773], [4.321, 7.309, 9.716], [3.613, 2.255, 6.019], [1.782, 7.232, 10.222], [8.774, 6.436, 15.308], [1.953, 9.679, 22.905], [8.959, 8.007, 24.035], [0.22, 5.571, 22.427], [10.471, 8.89, 20.342], [8.991, 2.714, 21.806], [6.883, 0.118, 19.859], [8.969, 4.581, 22.932], [7.872, 4.23, 19.107], [5.502, 7.654, 20.121], [7.21, 6.762, 24.163], [3.726, 3.702, 21.326], [7.292, 1.138, 21.605], [5.457, 1.615, 23.61], [8.868, 8.003, 18.185], [5.498, 7.568, 18.188], [0.581, 4.914, 13.901], [0.0, 9.024, 16.369], [4.965, 9.645, 20.048], [3.7, 0.28, 23.442], [7.201, 0.279, 23.454], [5.457, 8.016, 24.029], [8.853, 0.167, 19.027], [4.99, 9.82, 14.98], [7.339, 8.717, 20.406], [1.937, 1.746, 19.9], [3.712, 9.202, 24.745], [5.47, 1.738, 19.839], [8.96, 1.611, 23.625], [0.314, 0.336, 19.671], [0.205, 0.541, 15.584], [2.021, 9.259, 17.248], [3.72, 5.574, 22.425], [2.07, 10.227, 15.303], [1.959, 1.615, 23.607], [9.149, 5.627, 18.658], [1.948, 7.108, 22.228], [3.704, 0.744, 19.502], [3.722, 1.148, 21.634], [3.357, 5.083, 17.271], [10.048, 2.206, 14.342], [1.991, 2.684, 21.809], [5.47, 4.588, 22.922], [0.272, 6.309, 20.518], [0.199, 0.277, 23.452], [5.45, 7.108, 22.223], [3.709, 6.76, 24.166], [8.929, 2.728, 19.769], [0.205, 9.197, 24.754], [3.61, 8.264, 13.173], [5.213, 9.078, 16.915], [7.199, 9.2, 24.754], [4.341, 5.058, 14.463], [1.969, 4.585, 22.924], [0.21, 6.756, 24.172], [7.158, 3.716, 21.26], [7.225, 5.572, 22.425], [3.639, 6.723, 20.444], [6.282, 3.904, 17.87], [3.781, 10.402, 17.633], [5.459, 9.68, 22.893], [3.38, 10.234, 13.687], [0.05, 1.082, 21.562], [1.74, 7.687, 20.194], [8.48, 9.682, 17.255], [5.43, 2.66, 21.795], [1.956, 8.011, 24.034], [8.218, 0.87, 12.909], [7.188, 6.085, 20.367], [0.259, 3.648, 21.486], [8.962, 7.104, 22.227], [8.953, 9.675, 22.908], [8.955, 7.357, 20.078], [0.417, 4.832, 16.109], [3.444, 3.95, 17.507], [0.691, 0.65, 17.522], [1.42, 6.554, 15.175], [0.861, 5.406, 15.004], [1.646, 0.607, 12.927], [8.482, 3.386, 16.818], [10.273, 1.933, 11.636], [3.459, 8.095, 16.424], [7.137, 8.486, 16.013], [6.694, 0.501, 14.457], [3.444, 6.891, 14.734], [2.138, 9.675, 19.424], [1.441, 7.486, 18.185], [4.856, 8.387, 11.359], [10.208, 6.78, 17.078], [8.204, 9.387, 11.749], [9.13, 4.22, 14.954], [6.305, 1.926, 15.892], [3.488, 2.817, 17.729], [8.716, 0.318, 15.633]]}, "structure_after_r2SCAN": {"cell_angstrom": [10.5, 10.5, 30.0], "elements": "Si O Si O O O O Si Si Si O Si Si O O O O O Si O O O Si Si O O Si O O Si Si O Si O O O O O Si O O Si O O O O O Si Si O O O O Si Si O O O O O O Si Si O O O O Si O Si O O O Hf Hf O Hf Hf O Hf Hf O O O O O O O O O Hf Hf Hf O O O O O O O Hf Hf Hf Hf O O O O Hf O O O Hf O O Hf O O O O O Hf O O O O O Hf O O O O Hf O Hf Hf Hf Hf O O O O O Hf O C O O C O O O O O Tm Tm O O Tm Tm Tm Tm O O O", "tags": "111110010000110110011101010101100001001110000101001011000001110010111011222111211211211111222111121211121212111112122212112122121112111112111221111111111111111111111", "positions_angstrom": [[7.761, 6.785, 10.026], [7.725, 8.58, 13.558], [1.685, 4.232, 10.774], [5.991, 10.121, 11.883], [7.03, 0.645, 9.55], [4.228, 0.771, 6.193], [3.615, 0.023, 8.548], [0.245, 6.637, 10.278], [8.544, 1.323, 6.309], [1.654, 8.799, 6.813], [7.317, 7.693, 6.29], [6.32, 3.353, 6.345], [5.467, 5.095, 13.889], [7.0, 3.156, 10.314], [10.498, 6.438, 8.734], [5.865, 4.54, 12.41], [7.804, 5.462, 10.937], [3.289, 8.769, 6.644], [4.272, 9.977, 7.162], [6.828, 7.912, 10.679], [6.152, 10.318, 17.671], [5.904, 6.711, 13.986], [1.027, 1.058, 6.024], [6.245, 2.067, 9.378], [3.034, 5.487, 8.21], [3.586, 10.062, 11.411], [7.544, 6.204, 6.933], [9.294, 7.398, 10.585], [8.376, 9.32, 8.173], [1.124, 1.549, 11.532], [7.175, 4.145, 11.55], [3.107, 3.1, 7.319], [0.102, 6.146, 7.154], [7.594, 2.522, 5.76], [7.888, 10.376, 5.893], [8.197, 3.511, 12.697], [9.104, 5.886, 6.626], [1.35, 9.315, 8.355], [9.081, 2.087, 12.774], [9.428, 10.335, 10.313], [0.41, 5.233, 11.098], [2.081, 4.222, 7.854], [1.308, 1.248, 7.63], [0.946, 4.78, 6.847], [2.177, 1.953, 5.246], [1.919, 2.965, 11.726], [8.712, 1.345, 7.953], [4.761, 0.681, 11.54], [7.343, 9.203, 6.893], [6.665, 4.953, 6.352], [4.915, 1.723, 10.295], [1.139, 9.95, 5.766], [4.453, 1.262, 13.034], [3.065, 6.324, 9.654], [8.544, 0.18, 9.077], [5.803, 9.532, 7.285], [6.145, 2.661, 7.823], [0.892, 7.412, 6.505], [7.179, 6.339, 8.512], [6.404, 4.34, 14.994], [1.416, 3.718, 9.247], [6.34, 3.267, 16.33], [2.012, 0.276, 8.741], [4.918, 3.121, 5.508], [3.048, 5.12, 10.784], [10.025, 1.533, 5.664], [1.604, 0.879, 10.153], [7.228, 7.522, 14.648], [4.31, 7.273, 9.771], [3.613, 2.255, 6.019], [1.76, 7.243, 10.222], [8.313, 6.416, 15.15], [1.404, 9.709, 22.727], [8.41, 8.038, 23.858], [-0.33, 5.601, 22.249], [9.966, 8.91, 20.208], [8.438, 2.75, 21.625], [6.377, 0.15, 19.693], [8.419, 4.611, 22.755], [7.304, 4.26, 18.888], [4.978, 7.686, 19.959], [6.66, 6.792, 23.985], [3.176, 3.729, 21.15], [6.752, 1.171, 21.434], [4.908, 1.645, 23.432], [8.492, 8.108, 18.055], [5.075, 7.567, 18.033], [0.146, 4.861, 13.857], [-0.422, 8.996, 16.155], [4.462, 9.67, 19.868], [3.151, 0.31, 23.264], [6.652, 0.309, 23.276], [4.907, 8.046, 23.851], [8.357, 0.224, 18.89], [4.641, 9.799, 14.83], [6.822, 8.75, 20.231], [1.407, 1.756, 19.734], [3.162, 9.232, 24.568], [4.946, 1.764, 19.666], [8.41, 1.641, 23.448], [-0.185, 0.332, 19.524], [-0.18, 0.496, 15.43], [1.589, 9.224, 17.101], [3.17, 5.604, 22.248], [1.684, 10.194, 15.166], [1.409, 1.645, 23.43], [8.561, 5.688, 18.462], [1.399, 7.139, 22.051], [3.188, 0.767, 19.327], [3.185, 1.169, 21.456], [2.918, 4.982, 17.106], [9.757, 2.214, 14.263], [1.44, 2.708, 21.632], [4.92, 4.618, 22.745], [-0.273, 6.326, 20.338], [-0.351, 0.307, 23.275], [4.901, 7.138, 22.045], [3.16, 6.79, 23.988], [8.367, 2.792, 19.592], [-0.344, 9.227, 24.576], [3.212, 8.204, 13.136], [4.77, 9.08, 16.768], [6.65, 9.23, 24.576], [3.928, 5.022, 14.202], [1.419, 4.615, 22.746], [-0.34, 6.787, 23.994], [6.6, 3.75, 21.092], [6.675, 5.602, 22.247], [3.112, 6.747, 20.276], [5.678, 3.901, 17.66], [3.316, 10.384, 17.474], [4.909, 9.71, 22.716], [3.029, 10.18, 13.571], [-0.493, 1.116, 21.387], [1.208, 7.703, 20.029], [8.024, 9.749, 17.118], [4.881, 2.687, 21.621], [1.406, 8.041, 23.856], [8.055, 0.87, 12.765], [6.64, 6.115, 20.194], [-0.288, 3.676, 21.318], [8.413, 7.134, 22.05], [8.404, 9.705, 22.73], [8.414, 7.371, 19.905], [-0.062, 4.807, 16.069], [2.992, 3.86, 17.384], [0.217, 0.615, 17.367], [0.908, 6.544, 15.124], [0.387, 5.368, 14.962], [1.335, 0.589, 12.796], [7.926, 3.407, 16.753], [10.08, 2.088, 11.53], [3.038, 8.065, 16.29], [6.722, 8.473, 15.9], [6.38, 0.43, 14.237], [2.953, 6.8, 14.639], [1.653, 9.675, 19.273], [0.974, 7.477, 18.028], [4.769, 8.233, 11.519], [9.738, 6.824, 16.911], [8.06, 9.431, 11.663], [8.689, 4.174, 14.9], [5.894, 1.92, 15.638], [3.005, 2.724, 17.636], [8.31, 0.331, 15.472]]}, "notes_on_the_results": {"known_limit": "Where our DFT code holds a lanthanide's 4f shell in the core, it uses pslibrary's PAW files with an added f projector. That projector was set by agreement with VASP, so a repeat in VASP isn't wholly independent. "}, "run_times": ["melt and quench of 2 cells with the learned potential PET-MAD, 64 runs (165 atoms): 2,733 to 6,020 s each on 4 vCPUs (AMD EPYC).", "r²SCAN relaxation in our DFT code, 126 runs (165 atoms): 150 to 1,183 s each on 16 vCPUs (AMD EPYC, Intel Xeon).", "HSE06 single point in our DFT code, 4 runs (165 atoms): 540 to 1,807 s each on 16 vCPUs (AMD EPYC, Intel Xeon)."]}